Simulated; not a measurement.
{"step": "CH3NH* → CH3* + NH*", "face": "RuAl(100)", "about": "Part of a network of reactions for the thermal atomic layer deposition of RuAl on itself. The slab was cut from the crystal at rev-vdW-DF2's lattice (a = 2.993 Å), and is 8.8 Å thick, with its lowest 57% of atoms held and Al outermost. In rev-vdW-DF2 it had the lowest surface energy of 8 endings of 5 low-index faces that aren't polar, each in its smallest cell, at chemical potentials midway between those of the film's equilibria with its two neighbouring solids. In rev-vdW-DF2's tests of this slab with Cl, CO and an adatom, a finer k-mesh than the energies' moved an energy of adsorption by up to 0.02 eV (0.9%), a wider cell (where the site was the same) by 0.02 eV (0.9%), and more held layers by 0.02 eV (1.2%), where the percentages are of those energies' mean size.", "method": "Plane-wave PAW DFT in our DFT code. rev-vdW-DF2 made the structures and vibrations, from starts that learned potentials proposed, and r²SCAN+rVV10, optB88-vdW and RPBE are single points on those structures. optB88-vdW is close kin to rev-vdW-DF2, so their agreement shows little, and RPBE has no dispersion, so it binds large fragments too weakly. A star marks what is adsorbed. Each fragment is alone in its cell on a clean face, where a film that grows is crowded and rough. Energies are electronic, with no zero-point energy unless they say so. The slab is Al48Ru36, with its lowest 48 atoms held, in a cell of 1.07 nm² by 25 Å, with a dipole correction. Its k-mesh is 2×2 shifted for structures and 3×3 for energies, which are extrapolated from a Gaussian smearing of 0.2 eV. Each energy had a search for lower electronic states. rev-vdW-DF2's also tested for a magnet, and the other methods have spin only where it found one. Wavenumbers are with the slab held still, so by the reduced mass the stretch of a bond to one of its atoms is too low, by up to about half where that atom is much the lighter. Reactants and products are each at their lowest found, and apart, from runs that aren't among those timed here. Atoms count as bonded within 1.22 times the sum of their covalent radii plus 0.1 Å, and hollows of different stacking aren't told apart.", "search": "The learned potential PET-MAD began 18 scans and 40 guesses with the bonds half made, and refined the lowest, which it also tried at 24 other places. Another learned potential climbed from 32 copies of the lowest tops. DFT tried 3 of the lowest paths, and a lower one may exist. Moves between sites and conformers are taken to be faster than the step. One calculator jumped between all these structures, which is the likely cause of any warning on its trajectory's energy.", "known_errors": ["Against 15 barriers of small molecules on Ru, Rh, Ir and NiAl, derived from measurements (three are those of functionals that match molecular beams, one of them RPBE), the mean absolute error was 0.41 eV (46% of the mean size) in rev-vdW-DF2, 0.50 (55%) in r²SCAN+rVV10, 0.35 (39%) in optB88-vdW and 0.16 (18%) in RPBE. On average rev-vdW-DF2 put the 7 from the gas 0.56 eV (77%) too low, the 5 splittings on the surface 0.29 eV (31%) too low and the 3 recombinations 0.28 eV (22%) too high. In rev-vdW-DF2, 29 differences between them of over 0.2 eV (0.87 on average) were 58% off, and 86% had the right sign. So rev-vdW-DF2 missed our pass mark (0.2 eV and 25%, with differences under 50% off and 85% right in sign). RPBE met it. Trends between faces are barely tested. No measured case had a halogen, a precursor or a large ligand, or was on Mo or a silicide.", "A random 162 steps were searched again on PET-MAD alone, about three times as hard and from another seed. In rev-vdW-DF2 its top was over 0.1 eV lower (about 14% of a typical barrier) in 24, and that much higher in 11. Only 10 of the lower ones were converged saddles that lead to the products, and those were at most 0.5 eV lower.", "As a test of the program alone, VASP made r²SCAN+rVV10 single points on the same structures for 1099 steps of smaller fragments without spin. Its barriers differed from our DFT code's by a mean 0.004 eV (0.6% of their mean size), and by at most 0.03."], "outcome": "The top is a saddle that was converged on DFT's forces, with a negative curvature along its mode. DFT relaxations from its two sides gave the structures before and after it. Those could stop at 0.05 eV/Å, so either may be a shelf and no true minimum.", "top_above_the_reactants_eV": {"rev-vdW-DF2": 2.25, "r²SCAN+rVV10": 2.41, "optB88-vdW": 2.21, "RPBE": 2.32, "range": "0.20 eV, 9% of their mean size (0.20 eV without RPBE)"}, "reaction_energy_eV": {"rev-vdW-DF2": 0.02, "r²SCAN+rVV10": 0.06, "optB88-vdW": -0.06, "RPBE": 0.06, "range": "0.12 eV, of values near zero (0.12 eV without RPBE)", "signs": "differ"}, "rates": {"about": "By transition-state theory, at kT/h over the highest in free energy of the top and the two sides, with no tunnelling, diffusion or count of equivalent paths. Where two fragments meet, a constant is per site, and is to be multiplied by both coverages. The adsorbate's atoms vibrate harmonically on a rigid slab, with imaginary modes and those under 50 cm⁻¹ raised to that, which understates the entropy of what is loosely bound.", "°C": [200, 300, 400], "forward": {"rev-vdW-DF2_zero_point_change_to_the_top_eV": -0.18, "rev-vdW-DF2_prefactor_over_the_top_at_300_°C_per_s": "3.9e+13", "log10_rate_constant_per_s": {"rev-vdW-DF2": [-8.6, -4.6, -1.8], "r²SCAN+rVV10": [-10.3, -6.0, -3.0], "optB88-vdW": [-8.2, -4.3, -1.5], "RPBE": [-9.4, -5.2, -2.3], "range": [2.1, 1.7, 1.5], "range_without_RPBE": [2.1, 1.7, 1.5]}}, "backward": {"rev-vdW-DF2_zero_point_change_to_the_top_eV": -0.04, "rev-vdW-DF2_prefactor_over_the_top_at_300_°C_per_s": "5.3e+12", "log10_rate_constant_per_s": {"rev-vdW-DF2": [-10.7, -6.5, -3.6], "r²SCAN+rVV10": [-11.9, -7.6, -4.5], "optB88-vdW": [-11.2, -7.0, -4.0], "RPBE": [-11.0, -6.8, -3.9], "range": [1.2, 1.1, 0.9], "range_without_RPBE": [1.2, 1.1, 0.9]}}}, "in_rev-vdW-DF2": {"apart": {"CH3NH*": "N to 2 Al", "CH3*": "C to 1 Al", "NH*": "N to 2 Al"}, "along_the_path": {"before": {"eV_against_the_top_on_the_structures_mesh": -2.23, "parting_C1–N5_Å": 1.48, "bonded": "N to 2 Al"}, "top": {"eV_against_the_top_on_the_structures_mesh": 0.0, "parting_C1–N5_Å": 2.26, "bonded": "N to 2 Al"}, "after": {"eV_against_the_top_on_the_structures_mesh": -1.5, "parting_C1–N5_Å": 3.02, "bonded": "C to 1 Al; N to 2 Al and 1 Ru"}}, "at_the_top": {"bonds_to_the_slab_Å": {"N5–Al(s)": [1.9, 1.92]}, "own_bonds_Å": {"C1–H2": 1.09, "C1–H3": 1.1, "C1–H4": 1.09, "N5–H6": 1.03}, "bader_charge_e": -1.42, "bader_charges_e": {"C1": -0.22, "H2": 0.01, "H3": -0.01, "H4": 0.0, "N5": -1.54, "H6": 0.32}, "work_function_eV": {"clean": 3.36, "with_it": 3.5}, "largest_move_of_a_slab_atom_Å": 0.21, "wavenumbers_cm-1": "443i 93 119 135 170 392 466 513 545 691 817 912 1354 1379 2953 3084 3126 3325", "structure_Å": "C1 0.00 0.00 2.64; H2 -0.66 0.24 3.48; H3 0.76 0.77 2.45; H4 0.38 -1.02 2.64; N5 -1.78 -0.25 1.26; H6 -2.43 0.20 1.92; Al(s) -2.10 -1.77 0.12; Al(s) -0.47 0.63 0.20"}}, "run_times": ["a search for a fragment's poses with the learned potential PET-MAD (90 atoms): 215 s on 16 vCPUs (AMD EPYC).", "a search for a step's saddles with the learned potential PET-MAD (90 atoms): 943 s on 16 vCPUs (AMD EPYC).", "rev-vdW-DF2 search for a saddle and its ends in our DFT code, with the learned potential PET-MAD choosing the steps, 2 runs (90 atoms): 644 to 653 s each on 16 vCPUs (AMD EPYC).", "rev-vdW-DF2 relaxation of a slab in our DFT code (84 atoms): 28 s on 16 vCPUs (AMD EPYC).", "rev-vdW-DF2 single point on a slab in our DFT code, with a search for lower electronic states, 3 runs (84 to 90 atoms): 19 to 374 s each on 16 vCPUs (AMD EPYC).", "r²SCAN+rVV10 single point on a slab in our DFT code, with a search for lower electronic states, 2 runs (84 to 90 atoms): 89 to 176 s each on 16 vCPUs (AMD EPYC).", "optB88-vdW single point on a slab in our DFT code, with a search for lower electronic states, 2 runs (84 to 90 atoms): 42 to 51 s each on 16 vCPUs (AMD EPYC).", "RPBE single point on a slab in our DFT code, with a search for lower electronic states, 2 runs (84 to 90 atoms): 21 to 43 s each on 16 vCPUs (AMD EPYC).", "searches for saddles and their ends with a learned potential, and not DFT (90 atoms): 10 s on one shared H100.", "rev-vdW-DF2 force constants of an adsorbate by finite differences in our DFT code (90 atoms): 608 s on 16 vCPUs (AMD EPYC)."]}